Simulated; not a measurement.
{"conductor": "Ta2N (anti-CdI2 type)", "space_group": "P-3m1 (164)", "shape": "a free-standing wire along [10-10]", "atoms_in_the_bare_cut's_repeat": "Ta14N7", "nominal_diameter_nm_at_r²SCAN's_lattice": 0.82, "series": ["The wires of Ta2N (anti-CdI2 type) along [10-10]", "Conductors' bare wires of about 0.8 nm in diameter"], "about": "The ballistic conductance counts the channels that are open along the current, with the atoms at rest. It's the most that this perfect periodic structure could pass, with ideal contacts, and isn't a resistivity: a real line conducts far less once it's longer than a mean free path, and roughness can scatter its surface's states most.", "method": "Plane-wave PAW DFT in VASP, in r²SCAN, PBEsol and RPBE, at 450 eV, with the datasets N and Ta_pv, about 11 Å of vacuum and no dipole correction. The structure is r²SCAN's, and in PBEsol and RPBE it's scaled evenly to that method's own bulk volume, without being relaxed again. The self-consistent run, which gives the work function, has a Gaussian smearing of 0.06 eV, and k-points that span 60 Å or more. In its fixed potential we took the bands and their slopes at 36 k-points in r²SCAN, on a mesh that is 3 times as fine near the Fermi level. Our own script then continued each level linearly across its cell of that mesh, found the chemical potential at 300 K, and averaged the number of open channels over the electrons' energies. The bulk's values are calculated likewise, along the same direction. The nominal diameter and cross-section are those of a cylinder that holds the conductor's atoms at the bulk's mean volume for an atom. The excess energy is at 0 K, over as much of the bulk crystal as its atoms make. 1 fΩ m² is 10⁻¹⁵ Ω m², and one quantum is 77.5 µS.", "structure_found_by": "Of the round cuts of about this diameter through the crystal, we took the one that breaks the fewest bonds for its girth and keeps near the formula, by a count of bonds and not by DFT. It keeps r²SCAN's bulk lattice along its axis, in the shortest repeat. PBEsol relaxed all its atoms, both as cut and from a shaken start with no symmetry. The shaken one ended no lower, to within 7 meV, so r²SCAN then relaxed the other. Longer repeats and other packings weren't searched, so it needn't be the lowest form, and a real wire might reconstruct or break up. r²SCAN's relaxation has 0.1 eV of smearing, and k-points that span 80 Å or more. With those it also tried a start with parallel moments and one with mixed signs. The cell is 0.049 eV lower with moments, so it was relaxed again with them. r²SCAN's final run at that structure had a largest moment of 0.28 μB and a conductance along [10-10] of 0.28 per fΩ m². Another start ended in a different state, 39.2 meV higher, with a largest moment of 0.29 μB. We then relaxed the wire once more from that start, with k-points that span 150 Å and the final run's smearing, and with each stage taking the last one's density. On those k-points it ended 17 meV below the earlier structure, which wasn't relaxed again, and on the final run's it lay 16 meV below the first state. The results are all at this last structure, where the other methods start from its moments, and take a start from larger ones only if it ends over 3 meV lower. Another magnetic order may be lower still.", "tests": "Our sums gave free electrons' exact conductance within 1% in one, two and three dimensions, but they can miscount at a node or a small gap, usually upwards, unless the mesh there is very fine. Several metals' bulk conductances are within about 1% of those that a second code, our DFT code, gave by another method, and CoSi's and CuAl2's within 3%. A finer mesh moved most tested bulks' by at most about 1%. In six wires, of Cu, Ru, Mo, NiAl, CoSi and NbAs, a cutoff of 600 eV, 5 Å more vacuum or denser k-points in the self-consistent run moved r²SCAN's conductance by at most 1.3%, its excess energy by 0.2% and its work function by 0.09 eV (2%). Two other settings matter more. ", "lab_check": "The conductance hasn't been checked against measurements. The work functions missed our check, on 24 clean faces of ten elements, in films of 1.5 nm or more, against Derry, Kern and Worth's recommended values (as arXiv:1902.07811 quotes them). On average r²SCAN's were 0.28 eV (5.9%) off, PBEsol's 0.20 eV (4.2%) and RPBE's 0.41 eV (8.7%), mostly too low, where our mark was 5%. Their changes between faces were 38 to 43% off, against a mark of 35%, though about 89% had the right sign.", "doubts": ["Some of these results are doubtful; see the notes after them."], "results": {"r²SCAN": {"ballistic_conductance_along": {"[10-10]": {"in_quanta_of_2e2_over_h": 1.24, "per_area_of_the_cross_section_per_fOhm_m2": 0.183, "the_bulk's_per_fOhm_m2": 0.706, "over_the_bulk's": 0.259, "quanta_with_the_chemical_potential_shifted_by_eV": {"-0.2": 1.94, "-0.1": 1.81, "+0.1": 1.12, "+0.2": 1.85}, "percent_in_the_up_spin": 99, "conductivity_over_the_bulk's_if_all_states_had_one_lifetime": 0.0781}}, "density_of_states_at_the_chemical_potential_per_eV_and_atom_of_the_conductor": 0.272, "the_bulk's_density_of_states": 0.38, "work_function_eV": 3.85, "excess_energy_eV_per_atom": 1.248, "excess_energy_per_nominal_surface_J_m2": 3.06, "moments_in_the_atoms'_spheres_muB": {"least": -0.05, "most": 0.3, "sum": 1.24}}, "PBEsol": {"lengths_scaled_by": 0.9957, "ballistic_conductance_along": {"[10-10]": {"in_quanta_of_2e2_over_h": 2.22, "per_area_of_the_cross_section_per_fOhm_m2": 0.329, "the_bulk's_per_fOhm_m2": 0.697, "over_the_bulk's": 0.472, "quanta_with_the_chemical_potential_shifted_by_eV": {"-0.2": 0.777, "-0.1": 1.65, "+0.1": 2.17, "+0.2": 2.57}, "percent_in_the_up_spin": 52, "conductivity_over_the_bulk's_if_all_states_had_one_lifetime": 0.108}}, "density_of_states_at_the_chemical_potential_per_eV_and_atom_of_the_conductor": 0.818, "the_bulk's_density_of_states": 0.377, "work_function_eV": 3.89, "excess_energy_eV_per_atom": 1.311, "excess_energy_per_nominal_surface_J_m2": 3.24, "moments_in_the_atoms'_spheres_muB": {"least": -0.03, "most": 0.14, "sum": 0.31}}, "RPBE": {"lengths_scaled_by": 1.009, "ballistic_conductance_along": {"[10-10]": {"in_quanta_of_2e2_over_h": 1.91, "per_area_of_the_cross_section_per_fOhm_m2": 0.276, "the_bulk's_per_fOhm_m2": 0.682, "over_the_bulk's": 0.404, "quanta_with_the_chemical_potential_shifted_by_eV": {"-0.2": 0.94, "-0.1": 1.69, "+0.1": 2.14, "+0.2": 1.72}, "percent_in_the_up_spin": 50, "conductivity_over_the_bulk's_if_all_states_had_one_lifetime": 0.0937}}, "density_of_states_at_the_chemical_potential_per_eV_and_atom_of_the_conductor": 0.717, "the_bulk's_density_of_states": 0.4, "work_function_eV": 3.72, "excess_energy_eV_per_atom": 1.1, "excess_energy_per_nominal_surface_J_m2": 2.65, "moments_in_the_atoms'_spheres_muB": {"least": -0.12, "most": 0.24, "sum": 0.48}, "another_state_of_the_spins": {"from": "larger starting moments", "the_cell's_energy_over_the_state_above_eV": 0.014, "moments_muB": {"least": -0.01, "most": 0.22, "sum": 0.97}}}, "PBEsol+SOC": {"no_result": "It's magnetic in PBEsol, and we added spin–orbit coupling only where there are no moments."}}, "agreement_on_the_conductance_per_area": {"[10-10]": {"range_across_methods_as_percent_of_their_mean": 56, "it_is": "below the bulk's in every method"}}, "inside_the_wire": {"about": "In r²SCAN. The shares of the conductance along [10-10] weigh each state by its projections on the atoms' spheres, which favour d orbitals.", "a_bond_joins_atoms_of_the_ideal_cut_within_A": 2.61, "percent_of_the_bulk's_bonds_lost": 24, "mean_change_in_a_bond's_length_percent": -3.4, "widest_distance_across_between_nuclei_A": 7.4, "percent_of_atoms_that_lost_a_bond": 57, "percent_of_the_conductance_on_those": 63}, "structure_in_r²SCAN": {"repeat_A": [[5.3267, 0.0, 0.0]], "currents'_directions": {"[10-10]": [1.0, 0.0, 0.0]}, "atoms_A": [["Ta", 3.6, 4.565, 8.488], ["N", 0.027, 4.537, 7.266], ["Ta", 0.984, 6.17, 8.504], ["N", 2.725, 6.101, 7.252], ["Ta", 0.947, 3.048, 8.488], ["N", 2.756, 3.135, 7.179], ["Ta", 1.793, 4.596, 6.01], ["Ta", 4.475, 6.08, 5.968], ["Ta", 4.497, 3.131, 5.897], ["Ta", 1.729, 4.64, 10.843], ["Ta", 3.675, 7.516, 8.424], ["N", -0.03, 7.631, 7.177], ["Ta", 4.424, 6.049, 10.802], ["Ta", 4.311, 3.072, 10.597], ["Ta", 3.628, 1.603, 8.22], ["N", -0.064, 1.55, 7.138], ["Ta", 1.638, 7.482, 6.121], ["Ta", 1.668, 1.66, 6.196], ["Ta", 1.708, 7.566, 10.636], ["N", -0.068, 4.393, 11.685], ["N", 2.632, 6.278, 11.701]], "their_moments_muB": [-0.04, 0.0, 0.0, 0.01, -0.02, 0.0, -0.05, 0.3, 0.24, -0.05, 0.18, 0.0, -0.03, 0.16, 0.25, 0.0, 0.04, 0.22, 0.02, 0.01, 0.0]}, "notes_on_the_results": {"doubts": ["It has moments in r²SCAN, unlike the bulk in these runs. r²SCAN tends to overestimate a metal's moments, so they may be too large or spurious.", "In r²SCAN two starts ended in different states of the spins, and this is the lowest that we found.", "In RPBE two starts ended in different states of the spins. "]}, "run_times": ["r²SCAN relaxation of a bulk crystal, in VASP, 2 runs (3 atoms): 51 to 266 s each on 16 vCPUs (AMD EPYC).", "r²SCAN bands of a bulk crystal, in VASP (3 atoms): 279 s on 32 vCPUs (Intel Xeon).", "PBEsol relaxation of a bulk crystal, in VASP, 2 runs (3 atoms): 14 to 103 s each on 16 vCPUs (AMD EPYC).", "PBEsol bands of a bulk crystal, in VASP (3 atoms): 78 s on 32 vCPUs (AMD EPYC).", "RPBE relaxation of a bulk crystal, in VASP, 2 runs (3 atoms): 65 to 81 s each on 16 vCPUs (AMD EPYC).", "RPBE bands of a bulk crystal, in VASP (3 atoms): 139 s on 32 vCPUs (AMD EPYC).", "PBEsol bands with spin–orbit coupling of a bulk crystal, in VASP (3 atoms): 361 s on 32 vCPUs (Intel Xeon).", "PBEsol relaxation of a wire, in VASP, 2 runs (21 atoms): 585 to 596 s each on 32 vCPUs (AMD EPYC, Intel Xeon).", "r²SCAN relaxation of a wire, in VASP, 2 runs (21 atoms): 685 to 1,685 s each on 32 vCPUs (AMD EPYC).", "r²SCAN single point of a wire, in VASP, 7 runs (21 atoms): 373 to 1,926 s each on 32 vCPUs (AMD EPYC, Intel Xeon).", "r²SCAN relaxation of a wire, in VASP, which ended unfinished, 4 runs (21 atoms): 847 to 1,968 s each on 32 vCPUs (AMD EPYC).", "r²SCAN bands of a wire, in VASP (21 atoms): 2,817 s on 32 vCPUs (AMD EPYC).", "r²SCAN single point of a bulk crystal, in VASP (3 atoms): 341 s on 16 vCPUs (AMD EPYC).", "PBEsol bands of a wire, in VASP, 2 runs (21 atoms): 1,624 to 2,769 s each on 32 vCPUs (AMD EPYC, Intel Xeon).", "PBEsol single point of a wire, in VASP, 2 runs (21 atoms): 258 to 402 s each on 32 vCPUs (AMD EPYC, Intel Xeon).", "PBEsol single point of a bulk crystal, in VASP (3 atoms): 88 s on 16 vCPUs (Intel Xeon).", "RPBE bands of a wire, in VASP, 2 runs (21 atoms): 1,392 to 2,118 s each on 32 vCPUs (AMD EPYC, Intel Xeon).", "RPBE single point of a wire, in VASP, 2 runs (21 atoms): 229 to 241 s each on 32 vCPUs (AMD EPYC, Intel Xeon).", "RPBE single point of a bulk crystal, in VASP (3 atoms): 115 s on 16 vCPUs (AMD EPYC).", "r²SCAN relaxation and then bands of a wire, in VASP (21 atoms): 19,992 s on 32 vCPUs (AMD EPYC)."]}